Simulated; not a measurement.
{"series": "Ions by the loss of X from Sn(NMe2)3X, in the gas", "what_changes": "the ligand X", "about": "These values are gathered from the members' own records, and the series may have further members that aren't given here. A pair of members is compared in the methods that have both. The methods disagree on it if two put it in opposite orders, each by more than any stated margin, and it's otherwise too close to tell if one is within that margin. Signs are counted likewise. A percentage is null where the mean size is within the margin. Agreement between methods doesn't show that they're right.", "quantities": [{"quantity": "the threshold at 0 K of dissociative attachment, with the electron on what is lost, in eV", "methods_and_checks": ["A threshold is the least energy that an electron has to bring for the parts at rest, with no barrier or resonance calculated, and a negative one means that the step gives out energy. Single points in PySCF, in a triple-zeta basis with diffuse functions (quadruple zeta for CCSD(T)), on ωB97X-D3(BJ) structures, with a shared spin–orbit shift and, unless the value is vertical, zero-point energy. A member may never have been made. Each ion has the lowest form that any start reached. Other isomers weren't searched for, and may lie lower. Thresholds of attachment aren't checked against measurements."], "members": [{"member": "e⁻ + SnMe(NMe2)3 → Sn(NMe2)3 + CH3⁻ (X = Me)", "ωB97M-V": 2.67, "PBE0-D3(BJ)": 2.59, "r²SCAN-D4": 2.31, "B2GP-PLYP-D3(BJ)": 2.64}, {"member": "e⁻ + Sn(iPr)(NMe2)3 → Sn(NMe2)3 + iPr⁻ (X = iPr, isopropyl)", "ωB97M-V": 2.69, "PBE0-D3(BJ)": 2.56, "r²SCAN-D4": 2.24, "B2GP-PLYP-D3(BJ)": 2.67}, {"member": "e⁻ + Sn(tBu)(NMe2)3 → Sn(NMe2)3 + tBu⁻ (X = tBu, tert-butyl)", "ωB97M-V": 2.43, "PBE0-D3(BJ)": 2.25, "r²SCAN-D4": 1.9, "B2GP-PLYP-D3(BJ)": 2.38}, {"member": "e⁻ + Sn(NMe2)4 → Sn(NMe2)3 + NMe2⁻ (X = NMe2, dimethylamido)", "ωB97M-V": 1.96, "PBE0-D3(BJ)": 1.77, "r²SCAN-D4": 1.47, "B2GP-PLYP-D3(BJ)": 1.93}], "agreement": {"margin": 0.05, "all methods": {"on_each_member's_sign": {"agree": 4, "disagree": 0}, "on_each_pair's_order": {"agree": 5, "disagree": 0, "too_close_to_tell": 1}}, "PBE0-D3(BJ) against ωB97M-V": {"on_each_member's_sign": {"agree": 4, "disagree": 0}, "on_each_pair's_order": {"agree": 5, "disagree": 0, "too_close_to_tell": 1}, "mean_difference": -0.145, "mean_absolute_difference_as_percent_of_the_mean_size": 5.9, "mean_absolute_difference_in_changes_between_members_as_percent_of_their_mean_size": 15.6}, "r²SCAN-D4 against ωB97M-V": {"on_each_member's_sign": {"agree": 4, "disagree": 0}, "on_each_pair's_order": {"agree": 5, "disagree": 0, "too_close_to_tell": 1}, "mean_difference": -0.457, "mean_absolute_difference_as_percent_of_the_mean_size": 18.8, "mean_absolute_difference_in_changes_between_members_as_percent_of_their_mean_size": 22.6}, "B2GP-PLYP-D3(BJ) against ωB97M-V": {"on_each_member's_sign": {"agree": 4, "disagree": 0}, "on_each_pair's_order": {"agree": 5, "disagree": 0, "too_close_to_tell": 1}, "mean_difference": -0.0325, "mean_absolute_difference_as_percent_of_the_mean_size": 1.3, "mean_absolute_difference_in_changes_between_members_as_percent_of_their_mean_size": 3.7}}}, {"quantity": "the threshold at 0 K of dissociative ionisation, in eV", "methods_and_checks": ["A threshold is the least energy that an electron has to bring for the parts at rest, with no barrier or resonance calculated, and a negative one means that the step gives out energy. Single points in PySCF, in a triple-zeta basis with diffuse functions (quadruple zeta for CCSD(T)), on ωB97X-D3(BJ) structures, with a shared spin–orbit shift and, unless the value is vertical, zero-point energy. A member may never have been made. Each ion has the lowest form that any start reached. Other isomers weren't searched for, and may lie lower. The check that follows covers only the members that are marked as within it. On 16 measured thresholds of dissociative ionisation (of halomethanes, three hydrides and three carbonyls), ωB97M-V is off by a mean of 0.25 eV (2.1%), which passes the limit of 3% that was set beforehand, as do its trends."], "members": [{"member": "e⁻ + SnMe(NMe2)3 → Sn(NMe2)3⁺ + CH3 + 2 e⁻ (X = Me)", "ωB97M-V": 9.0, "PBE0-D3(BJ)": 8.86, "r²SCAN-D4": 8.7, "B2GP-PLYP-D3(BJ)": 8.82}, {"member": "e⁻ + Sn(iPr)(NMe2)3 → Sn(NMe2)3⁺ + iPr + 2 e⁻ (X = iPr, isopropyl)", "ωB97M-V": 8.68, "PBE0-D3(BJ)": 8.49, "r²SCAN-D4": 8.33, "B2GP-PLYP-D3(BJ)": 8.55}, {"member": "e⁻ + Sn(tBu)(NMe2)3 → Sn(NMe2)3⁺ + tBu + 2 e⁻ (X = tBu, tert-butyl)", "ωB97M-V": 8.57, "PBE0-D3(BJ)": 8.35, "r²SCAN-D4": 8.19, "B2GP-PLYP-D3(BJ)": 8.47}, {"member": "e⁻ + Sn(NMe2)4 → Sn(NMe2)3⁺ + NMe2 + 2 e⁻ (X = NMe2, dimethylamido)", "ωB97M-V": 8.7, "PBE0-D3(BJ)": 8.5, "r²SCAN-D4": 8.39, "B2GP-PLYP-D3(BJ)": 8.62}], "agreement": {"margin": 0.05, "all methods": {"on_each_member's_sign": {"agree": 4, "disagree": 0}, "on_each_pair's_order": {"agree": 5, "disagree": 0, "too_close_to_tell": 1}}, "PBE0-D3(BJ) against ωB97M-V": {"on_each_member's_sign": {"agree": 4, "disagree": 0}, "on_each_pair's_order": {"agree": 5, "disagree": 0, "too_close_to_tell": 1}, "mean_difference": -0.188, "mean_absolute_difference_as_percent_of_the_mean_size": 2.1, "mean_absolute_difference_in_changes_between_members_as_percent_of_their_mean_size": 19.1}, "r²SCAN-D4 against ωB97M-V": {"on_each_member's_sign": {"agree": 4, "disagree": 0}, "on_each_pair's_order": {"agree": 5, "disagree": 0, "too_close_to_tell": 1}, "mean_difference": -0.335, "mean_absolute_difference_as_percent_of_the_mean_size": 3.8, "mean_absolute_difference_in_changes_between_members_as_percent_of_their_mean_size": 21.4}, "B2GP-PLYP-D3(BJ) against ωB97M-V": {"on_each_member's_sign": {"agree": 4, "disagree": 0}, "on_each_pair's_order": {"agree": 5, "disagree": 0, "too_close_to_tell": 1}, "mean_difference": -0.122, "mean_absolute_difference_as_percent_of_the_mean_size": 1.4, "mean_absolute_difference_in_changes_between_members_as_percent_of_their_mean_size": 25.2}}}, {"quantity": "the threshold at 0 K of dissociative attachment, with the electron on what remains, in eV", "methods_and_checks": ["A threshold is the least energy that an electron has to bring for the parts at rest, with no barrier or resonance calculated, and a negative one means that the step gives out energy. Single points in PySCF, in a triple-zeta basis with diffuse functions (quadruple zeta for CCSD(T)), on ωB97X-D3(BJ) structures, with a shared spin–orbit shift and, unless the value is vertical, zero-point energy. A member may never have been made. Each ion has the lowest form that any start reached. Other isomers weren't searched for, and may lie lower. Thresholds of attachment aren't checked against measurements."], "members": [{"member": "e⁻ + SnMe(NMe2)3 → Sn(NMe2)3⁻ + CH3 (X = Me)", "ωB97M-V": 0.42, "PBE0-D3(BJ)": 0.41, "r²SCAN-D4": 0.12, "B2GP-PLYP-D3(BJ)": 0.37}, {"member": "e⁻ + Sn(iPr)(NMe2)3 → Sn(NMe2)3⁻ + iPr (X = iPr, isopropyl)", "ωB97M-V": 0.09, "PBE0-D3(BJ)": 0.04, "r²SCAN-D4": -0.25, "B2GP-PLYP-D3(BJ)": 0.11}, {"member": "e⁻ + Sn(tBu)(NMe2)3 → Sn(NMe2)3⁻ + tBu (X = tBu, tert-butyl)", "ωB97M-V": -0.02, "PBE0-D3(BJ)": -0.11, "r²SCAN-D4": -0.4, "B2GP-PLYP-D3(BJ)": 0.02}, {"member": "e⁻ + Sn(NMe2)4 → Sn(NMe2)3⁻ + NMe2 (X = NMe2, dimethylamido)", "ωB97M-V": 0.12, "PBE0-D3(BJ)": 0.05, "r²SCAN-D4": -0.19, "B2GP-PLYP-D3(BJ)": 0.18}], "agreement": {"margin": 0.05, "all methods": {"on_each_member's_sign": {"agree": 1, "disagree": 2, "too_close_to_tell": 1}, "on_each_pair's_order": {"agree": 5, "disagree": 0, "too_close_to_tell": 1}}, "PBE0-D3(BJ) against ωB97M-V": {"on_each_member's_sign": {"agree": 1, "disagree": 0, "too_close_to_tell": 3}, "on_each_pair's_order": {"agree": 5, "disagree": 0, "too_close_to_tell": 1}, "mean_difference": -0.055, "mean_absolute_difference_as_percent_of_the_mean_size": 33.8, "mean_absolute_difference_in_changes_between_members_as_percent_of_their_mean_size": 19.3}, "r²SCAN-D4 against ωB97M-V": {"on_each_member's_sign": {"agree": 1, "disagree": 2, "too_close_to_tell": 1}, "on_each_pair's_order": {"agree": 5, "disagree": 0, "too_close_to_tell": 1}, "mean_difference": -0.333, "mean_absolute_difference_as_percent_of_the_mean_size": 204.6, "mean_absolute_difference_in_changes_between_members_as_percent_of_their_mean_size": 20.0}, "B2GP-PLYP-D3(BJ) against ωB97M-V": {"on_each_member's_sign": {"agree": 3, "disagree": 0, "too_close_to_tell": 1}, "on_each_pair's_order": {"agree": 5, "disagree": 0, "too_close_to_tell": 1}, "mean_difference": 0.0175, "mean_absolute_difference_as_percent_of_the_mean_size": 26.2, "mean_absolute_difference_in_changes_between_members_as_percent_of_their_mean_size": 25.9}}}]}